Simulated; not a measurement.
{"formula": "ZrNi2Zn", "space_group": "P6_3/mmc", "property": "orbital make-up of the electronic states", "method": {"name": "r²SCAN, with Löwdin's projections of the states", "program": "our DFT code", "known_error": "In our tests on 61 crystals, our DFT code and VASP agreed within 0.05 eV on a centre and 1 point on a share nine times in ten, but another choice of orbitals often changes a share by 10 to 60% of itself, and typically moves a centre by 0.1 eV, or by 0.3 for an early metal's d and 0.7 for a metal's p."}, "notes": ["Our DFT code projects the states on free atoms' orbitals, made orthogonal by Löwdin's method, and our own script averages over energy, so counts and shares are approximate.", "A shell's centre is the mean energy of the middle 80% of its filled states, over all its element's atoms, and its marks are the means around their 10% and 90% points. Its count includes its share of the bonds, so a formally empty shell has one too.", "In our tests against measurement (in arXiv:1505.05245 and arXiv:2007.11150), r²SCAN put the d states of Zn and Cd 1.6 to 3.2 eV too high.", "Energies are from the Fermi level, and states are counted down to −12 eV, or −17 for Zr 4d and Zn 3d. A shell may have gaps between its marks, so its centre is a mean and needn't be a level. Weight in a distant band can pull a mark far out, and the centre too.", "Densities of states are of both spins, and are converged to about 5%, except beside narrow peaks and in dips. Those at the Fermi level are averaged over about 0.1 eV, so beside a steep edge they take in its tail.", "The rest of the states lies in shells that aren't named, such as most elements' outer s, or in no orbital, as between the atoms. Most metals' empty p shells aren't projected on, so their neighbours' counts and shares take in part of that weight."], "caution": "The crystal's structure or ground state is in some doubt; see the notes after the results.", "structure": {"cell": {"a": 4.065, "c": 7.974}, "sites": [["Zr", "2c", "1/3", "2/3", 0.25], ["Ni", "4f", "1/3", "2/3", 0.5858], ["Zn", "2a", 0, 0, 0]], "relaxed_in": "r²SCAN", "starting_structure": "a guess, made by putting other elements into another crystal's structure, and relaxing or resizing it with learned potentials"}, "values": {"filled_shells": {"Zr 4d": {"electrons_per_atom": 3.3, "centre_eV": -2.47, "lower_mark_eV": -5.2, "upper_mark_eV": -0.5}, "Ni 3d": {"electrons_per_atom": 8.9, "centre_eV": -2.04, "lower_mark_eV": -3.3, "upper_mark_eV": -1.1}, "Zn 3d": {"electrons_per_atom": 9.9, "centre_eV": -7.33, "lower_mark_eV": -7.5, "upper_mark_eV": -7.0}}, "states_at_the_fermi_level_per_eV_per_atom": 0.58, "mean_states_per_eV_per_atom_in_ranges_from_the_fermi_level": {"−1.5 to 0 eV": 1.16, "−0.3 to 0 eV": 0.48, "0 to 0.3 eV": 0.73, "0 to 1.5 eV": 0.57}, "shares_at_the_fermi_level_percent": {"Zr 4d": 34, "Ni 3d": 32, "Zn 3d": 1, "the rest": 33}, "states_at_the_fermi_level_per_eV_per_atom_of_its_element": {"Zr 4d": 0.79, "Ni 3d": 0.37, "Zn 3d": 0.015}}, "ground_state": {"method": "r²SCAN", "program": "our DFT code", "energy_above_hull_meV_per_atom": 0, "magnetic_order": "none"}, "notes_on_the_results": {"notes": ["Within 1.5 eV of the Fermi level the density of states, per eV and atom and averaged over about 0.1 eV, is highest (2.43) at −1.40 eV. It stays above half of that from −2.93 to −0.93 eV, which reaches beyond those 1.5 eV. Within 1.5 eV of the Fermi level it is lowest (0.34) at the upper end of that range.", "The remaining notes are on the crystal's structure and ground state.", "Learned potentials relaxed some other structures of this formula and put them higher, and DFT didn't calculate them, so one may still be lower."]}, "run_times": {"this_property": ["Our DFT code, r²SCAN single point with density of states (8 atoms, 500 k-points, 3,249-point k-mesh for the density of states): 42 s on 4 vCPUs (AMD EPYC)."]}}